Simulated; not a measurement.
{"series": "Permittivity and gap: perovskite SrTiO₃ with 1 Ga for Ti in 8 formula units, made neutral, in the lowest arrangement found, stress-free", "what_changes": "what makes it neutral", "about": "These values are gathered from the members' own records, and the series may have further members that aren't given here. A pair of members is compared in the methods that have both. The methods disagree on it if two put it in opposite orders, each by more than any stated margin, and it's otherwise too close to tell if one is within that margin. Signs are counted likewise. A percentage is null where the mean size is within the margin. Agreement between methods doesn't show that they're right.", "quantities": [{"quantity": "1000 over the mean static permittivity"}, {"quantity": "the permittivity between fields of ±1 MV/cm along the most polarisable axis", "methods_and_checks": ["DFT in VASP at 0 K, in small ordered cells, from structures that the learned potential PET-MAD proposed. Each functional has its own relaxations. Of the checks against measurements that bear on such cells, r²SCAN+rVV10 passed none and missed 1, as the members' records say. A doped cell is one arrangement in one shape of cell, either of which can decide the sign of a change."], "members": [{"member": "1 F for O", "note": "Its own record lists a doubt.", "PBEsol": 156.0, "LDA": 117.0}, {"member": "1 Nb for Ti", "note": "As the cell repeats, its added Nb and Ga atoms form endless rows of sites under 4 Å apart. The field switches it in r²SCAN+rVV10 and PBEsol. Its own record lists a doubt.", "PBEsol": 196.0, "LDA": 148.0}, {"member": "1 Ta for Ti", "note": "The field switches it in r²SCAN+rVV10 and PBEsol. Its own record lists a doubt.", "PBEsol": 182.0, "LDA": 150.0}, {"member": "1 interstitial H", "note": "The field switches it in PBEsol. Its own record lists a doubt.", "PBEsol": 177.0, "LDA": 140.0}], "agreement": {"margin": 4.5, "all methods": {"on_each_member's_sign": {"agree": 4, "disagree": 0}, "on_each_pair's_order": {"agree": 4, "disagree": 0, "too_close_to_tell": 2}}}}, {"quantity": "the gap, in eV", "methods_and_checks": ["DFT in VASP at 0 K, in small ordered cells, from structures that the learned potential PET-MAD proposed. Each functional has its own relaxations, but for the hybrids and any G₀W₀, which are on the r²SCAN+rVV10 structures. Of the checks against measurements that bear on such cells, HSE06 passed 1 and missed none, as the members' records say. A doped cell is one arrangement in one shape of cell, either of which can decide the sign of a change."], "members": [{"member": "1 F for O", "note": "Its own record lists a doubt.", "PBEsol": 1.91, "LDA": 1.91, "HSE06": 3.4, "dielectric-dependent hybrid": 3.45}, {"member": "1 Nb for Ti", "note": "As the cell repeats, its added Nb and Ga atoms form endless rows of sites under 4 Å apart. Its own record lists a doubt.", "PBEsol": 2.07, "LDA": 2.0, "HSE06": 3.49, "dielectric-dependent hybrid": 3.53}, {"member": "1 Ta for Ti", "note": "Its own record lists a doubt.", "PBEsol": 2.07, "LDA": 1.97, "HSE06": 3.49, "dielectric-dependent hybrid": 3.54}, {"member": "1 interstitial H", "note": "Its own record lists a doubt.", "PBEsol": 1.95, "LDA": 1.91, "HSE06": 3.42, "dielectric-dependent hybrid": 3.47}], "agreement": {"margin": 0.02, "all methods": {"on_each_member's_sign": {"agree": 4, "disagree": 0}, "on_each_pair's_order": {"agree": 4, "disagree": 0, "too_close_to_tell": 2}}}}]}